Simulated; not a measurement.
{"title": "2 Bi (top layer) → Bi₂(g) + a dimer vacancy, at the two atoms of one dimer (bare Bi and bare Bi) on Si(001)-2×1, strained by −3.0% in its plane", "sort": "desorption of a group V dimer", "process": "epitaxy on Si from the vapour, or its doping, pretreatment or contamination", "equation": "2 Bi (top layer) → Bi₂(g) + a dimer vacancy", "surface": "Si(001)-2×1, strained by −3.0% in its plane: rows of dimers, eight to a cell. It is clean. The site is the two atoms of one dimer (Bi and Bi), which are bare.", "series": [{"series": "desorption of a group V dimer, as the strain changes (reaction: 2 Bi (top layer) → Bi₂(g) + a dimer vacancy; crystal: Si; face: (001)-2×1; cover of the other sites: none; at the two atoms of one dimer (bare Bi and bare Bi))", "what_changes": "the strain", "here": "strained by −3.0% in its plane"}, {"series": "desorption of a group V dimer, as the top layers change (reaction: 2 Bi (top layer) → Bi₂(g) + a dimer vacancy; crystal: Si; face: (001)-2×1; cover of the other sites: none; strain: strained by −3.0% in its plane; at the two atoms of one dimer (bare Bi and bare Bi))", "what_changes": "the top layers", "here": "the crystal's own"}, {"series": "desorption of a group V dimer, as the reaction changes (crystal: Si; face: (001)-2×1; cover of the other sites: none; site: the two atoms of one dimer; strain: strained by −3.0% in its plane)", "what_changes": "the reaction", "here": "2 Bi (top layer) → Bi₂(g) + a dimer vacancy, at the two atoms of one dimer (bare Bi and bare Bi)"}], "method": {"slab": "The slab has 7 atomic layers, and was built, before its strain, at the bulk's r²SCAN+rVV10 lattice constants. Its lowest two layers are held, as is the underside's ending of H. The top's reconstruction and cover were chosen, and weren't tested against others. For this record DFT relaxed all but the 64 held atoms of the slab's 144 (Bi₂Si₁₁₀H₃₂), in a periodic cell of 14.91 by 14.91 Å at 90° (2.22 nm²) that is 22.5 Å high.", "dft": "Plane-wave PAW DFT in our DFT code, with a cutoff of 510 eV (around which the plane waves fade out), the single k-point (0.25, 0.25), Gaussian smearing of 0.02 eV and a dipole correction. Each gas is one molecule in a box, at the same cutoff. Structures were converged on r²SCAN+rVV10's own forces, to 0.03 eV/Å unless a doubt says otherwise, by our optimiser, in which a learned potential only chooses the next point. Each energy is then a single point with a search for lower electronic states, magnetic ones included. The values in HSE06-D3(BJ), rev-vdW-DF2 and RPBE are such single points on r²SCAN+rVV10's structures, and not those methods' own minima or saddles. RPBE has no dispersion term, so can put a state that dispersion binds, as it does a large adsorbed molecule, far too high.", "search": "Paths were searched with the potential PET-MAD (PET-MAD-S 1.6, learned from r²SCAN without spin), with D3(BJ) added. From 1 choice of reacting atoms it relaxed 240 poses with the bonds half made, tried to climb from 3 of them to saddles, and drove the bonds from 78 other starts, and found 0 paths. A path, or another reaction altogether, may exist.", "zero_point_terms": "They are harmonic, from the vibrations of 16 atoms at and around the reacting bonds, with all the others held. Each is for r²SCAN+rVV10's own states, and needn't suit a method whose value is between others."}, "known_errors": ["This sort of step hasn't been checked against measurements. Where 17 of our saddles' energies from the gas were set against experiments, mostly for small molecules on silicon and metals, r²SCAN+rVV10 was off by 0.38 eV on average (70% of their mean size), and too low in 16. On the same structures the error was 0.30 eV (55%) in rev-vdW-DF2, 0.28 eV (51%) in RPBE.", "In 94 random steps of this kind, a second search with two to four times the tries found a path more than 0.1 eV lower, or one with no barrier, in 6, where barriers averaged 1.0 eV. Six slower ones hadn't ended, and neither search can find a mechanism that wasn't among its routes.", "On our structures, mostly of non-metals, VASP's single points repeated 133 of r²SCAN+rVV10's barriers to 0.008 eV on average (1% of their mean size), and 159 reaction energies to 0.012 eV (1%). A finer k-mesh moved such values by under 0.01 eV on average (under 1%), and by 0.17 eV at most.", "Energies are electronic ones, extrapolated to no smearing, with no zero-point, thermal or entropy terms and no spin–orbit coupling. They hold for this slab and coverage, and the slab's size wasn't varied for this case."], "reacting_bonds": {"where_the_product's_search_began": "the two atoms leave together", "bonds_to_break": ["Bi11–Si23", "Bi11–Si27", "Bi12–Si28", "Bi12–Si24"]}, "outcome": "No path for this step was found, so the barrier is unknown. One search ended thus: “The search with the potential found no path.” The product is the lowest that a separate search with the potential found, relaxed by DFT.", "values": [{"quantity": "barrier", "definition": "No path was found.", "eV": null}, {"quantity": "reaction energy", "definition": "The energy of the products apart less that of the surface before the step. It's negative where the step releases energy. The surface after is the lowest of 3 relaxed forms.", "eV": {"r²SCAN+rVV10": 4.61, "HSE06-D3(BJ)": 5.55, "rev-vdW-DF2": 4.39}, "zero_point_term_to_add_eV": {"r²SCAN+rVV10": -0.08}}], "notes": ["HSE06-D3(BJ)'s values are less sure, since the program warned of the surface before the step and the surface after the step (dispersion reference change).", "rev-vdW-DF2's values are less sure, since the program warned of the surface after the step (unconfirmed state).", "In rev-vdW-DF2 the atoms' moments differ much from r²SCAN+rVV10's in the leaving gas.", "In RPBE the atoms' moments differ much from r²SCAN+rVV10's in the leaving gas."], "states": {"about": "All of these are r²SCAN+rVV10's, unless a key names another method. An atom's number is its place in the cell, and a bonded neighbour is any atom within about 1.3 times the sum of the covalent radii, which at a saddle can be a mere contact. Energies count from the surface before the step, with any arriving gas far away. Bader's charges are left out where their basins were doubtful, and on a slab with covalent bonds between like atoms, where their signs can mislead. Löwdin's are on another scale, and are too positive by the electrons that their orbitals miss, as their mean shows. Atoms' moments are Hirshfeld's. A slab's gap and edges are those of the whole thin slab at its k-points, surface states and underside included, so they aren't the material's own. Those points omit Γ, so they can overstate even the slab's gap, and serve only to compare states. Where a molecule has no bound empty level, its LUMO is a state of its box. The dipole is the whole cell's, and is positive where its positive end is on top.", "in_order": [{"state": "the surface before the step", "is": "a minimum", "energy_eV": 0.0, "lengths_Å": {"Bi11–Si23": 2.67, "Bi11–Si27": 2.67, "Bi12–Si28": 2.66, "Bi12–Si24": 2.66}, "bonded_neighbours_Å": {"Bi11": "Si23 2.67, Si27 2.67, Bi12 3.09", "Bi12": "Si24 2.66, Si28 2.66, Bi11 3.09", "Si23": "Si7 2.30, Si39 2.33, Si38 2.34, Bi11 2.67", "Si24": "Si39 2.32, Si40 2.34, Si8 2.36, Bi12 2.66", "Si27": "Si15 2.30, Si43 2.33, Si42 2.34, Bi11 2.67", "Si28": "Si43 2.32, Si44 2.34, Si16 2.36, Bi12 2.66"}, "loewdin_charges_e": {"Bi11": 0.16, "Bi12": 0.17, "Si23": -0.01, "Si24": 0.03, "Si27": -0.01, "Si28": 0.03, "mean of all atoms": 0.04}, "gap_eV": {"r²SCAN+rVV10": 0.83, "HSE06-D3(BJ)": 1.26}, "band_edges_from_the_vacuum_eV": {"r²SCAN+rVV10": {"highest_filled": -5.23, "lowest_empty": -4.4}, "HSE06-D3(BJ)": {"highest_filled": -5.44, "lowest_empty": -4.18}}, "dipole_e_Å": -0.09}, {"state": "the surface after the step", "is": "a minimum", "bonded_neighbours_Å": {"Si23": "Si39 2.35, Si38 2.35, Si7 2.40, Si27 2.60", "Si24": "Si39 2.35, Si40 2.35, Si8 2.40, Si28 2.59", "Si27": "Si42 2.35, Si43 2.35, Si15 2.40, Si23 2.60", "Si28": "Si43 2.35, Si44 2.35, Si16 2.40, Si24 2.59"}, "loewdin_charges_e": {"Si23": 0.05, "Si24": 0.04, "Si27": 0.04, "Si28": 0.05, "mean of all atoms": 0.04}, "moments_muB": {"cell": 0.0, "Si4": -0.43, "Si3": 0.43, "Si7": -0.4, "Si8": 0.4}, "gap_eV": {"r²SCAN+rVV10": 0.72, "HSE06-D3(BJ)": 1.03}, "band_edges_from_the_vacuum_eV": {"r²SCAN+rVV10": {"highest_filled": -5.12, "lowest_empty": -4.4}, "HSE06-D3(BJ)": {"highest_filled": -5.26, "lowest_empty": -4.23}}, "dipole_e_Å": -0.11, "other_bonds_since_the_reactants": "Si23–Si27 and Si24–Si28 formed"}, {"state": "the leaving gas", "is": "a molecule of Bi₂", "bonded_neighbours_Å": {"Bi11": "Bi12 2.66", "Bi12": "Bi11 2.66"}, "loewdin_charges_e": {"Bi11": 0.04, "Bi12": 0.04, "mean of all atoms": 0.04}, "moments_muB": {"molecule": 0.0, "Bi11": 0.87, "Bi12": -0.87}, "homo_lumo_gap_eV": {"r²SCAN+rVV10": 2.53, "HSE06-D3(BJ)": 2.71}}]}, "structures": {"about": "Positions in Å of the reacting groups and the atoms that hold them, with the vacuum along +z. The slab is periodic in its plane, so two bonded atoms may be printed a cell apart. The minima and saddles are r²SCAN+rVV10's.", "the surface before the step": "Si7 8.51 3.67 14.70; Si8 10.70 3.71 15.47; Bi11 7.87 7.46 15.82; Bi12 10.96 7.46 15.75; Si15 8.50 11.25 14.70; Si16 10.70 11.20 15.47; Si23 7.56 5.62 13.92; Si24 11.10 5.49 13.97; Si27 7.56 9.30 13.91; Si28 11.10 9.42 13.97; Si38 5.58 5.58 12.66; Si39 9.36 5.65 12.44; Si40 13.05 5.58 12.68; Si42 5.58 9.33 12.66; Si43 9.36 9.27 12.44; Si44 13.05 9.34 12.68", "the surface after the step": "Si7 8.18 4.15 15.00; Si8 10.46 4.15 14.98; Si15 8.19 10.77 14.98; Si16 10.48 10.76 15.00; Si23 7.52 6.15 13.86; Si24 11.12 6.16 13.86; Si27 7.52 8.75 13.86; Si28 11.12 8.76 13.86; Si38 5.58 5.64 12.64; Si39 9.32 5.75 12.41; Si40 13.06 5.65 12.63; Si42 5.58 9.27 12.64; Si43 9.32 9.16 12.41; Si44 13.06 9.26 12.63"}, "run_times": ["relaxations with the learned potential PET-MAD and D3(BJ) (144 atoms): 69 s on 8 vCPUs (AMD EPYC).", "r²SCAN+rVV10 relaxation in our DFT code, with the learned potential PET-MAD choosing the steps, 6 runs (142 to 144 atoms): 61 to 121 s each on 16 vCPUs (AMD EPYC).", "r²SCAN+rVV10 single point in our DFT code, with a search for lower electronic states, 6 runs (142 to 144 atoms): 136 to 546 s each on 16 vCPUs (AMD EPYC).", "search for the step's paths with the learned potential PET-MAD and D3(BJ), 2 runs (144 atoms): 4,216 to 8,684 s each on 16 vCPUs (Intel Xeon).", "search for the lowest product with the learned potential PET-MAD and D3(BJ) (144 atoms): 153 s on 16 vCPUs (Intel Xeon).", "r²SCAN+rVV10 relaxation of a molecule in our DFT code, with the learned potential PET-MAD choosing the steps, 2 runs (2 atoms): 25 to 54 s each on 8 vCPUs (AMD EPYC).", "r²SCAN+rVV10 single point of a molecule in our DFT code, with a search for lower electronic states, 2 runs (2 atoms): 107 to 162 s each on 8 vCPUs (AMD EPYC).", "rev-vdW-DF2 single point of a molecule in our DFT code, with a search for lower electronic states (2 atoms): 20 s on 8 vCPUs (AMD EPYC).", "RPBE single point of a molecule in our DFT code, with a search for lower electronic states (2 atoms): 12 s on 8 vCPUs (AMD EPYC).", "HSE06-D3(BJ) single point of a molecule in our DFT code, with a search for lower electronic states (2 atoms): 27 s on 8 vCPUs (AMD EPYC).", "rev-vdW-DF2 single point in our DFT code, with a search for lower electronic states, 2 runs (142 to 144 atoms): 78 to 451 s each on 16 vCPUs (AMD EPYC, Intel Xeon).", "RPBE single point in our DFT code, with a search for lower electronic states, 2 runs (142 to 144 atoms): 57 to 181 s each on 16 vCPUs (AMD EPYC).", "HSE06-D3(BJ) single point in our DFT code, with a search for lower electronic states, 2 runs (142 to 144 atoms): 19 to 21 s each on one H200.", "r²SCAN+rVV10 force constants by finite differences in our DFT code, 2 runs (142 to 144 atoms): 1,563 to 3,099 s each on 16 vCPUs (AMD EPYC).", "r²SCAN+rVV10 force constants by finite differences in our DFT code (2 atoms): 91 s on 8 vCPUs (AMD EPYC)."]}